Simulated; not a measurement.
{"formula": "Ba2ScPaO6", "space_group": "Fm-3m", "property": "electric field gradients and quadrupole couplings", "method": {"name": "r²SCAN", "program": "dft", "known_error": "In our tests on 74 crystals, 83 quadrupole couplings of various elements lay typically 10% from the measured ones, and within 25% four times in five, though small ones can be far off."}, "notes": ["The gradients are for atoms at rest. Vzz is the tensor's principal value of largest size. A coupling is the size of eQVzz/h, for the isotope's tabulated quadrupole moment Q (Stone, IAEA, INDC(NDS)-0833, 2021).", "Spin–orbit coupling is left out, which can move the gradients at and beside Pa. In our tests it moved some heavy elements' by next to nothing, and Bi's in Bi₂Se₃ by over half.", "The remaining notes are on the crystal's structure and ground state.", "Few compounds of Pa have been made, so a missing competing phase is likelier than usual.", "Where empty 5f levels set the gap, that in r²SCAN can be far narrower than a hybrid functional's, and we haven't tested it against measurement.", "With spin–orbit coupling a gap in r²SCAN is usually too narrow, so it needn't be nearer the real one than the gap without."], "values": {"sites": {"Ba": {"Vzz_1e21_V_per_m2": 0.0}, "Sc": {"Vzz_1e21_V_per_m2": 0.0}, "Pa": {"Vzz_1e21_V_per_m2": 0.0}, "O": {"Vzz_1e21_V_per_m2": -1.52, "asymmetry": 0.0, "Vzz_axis": "along ⟨100⟩ (along its bonds to Pa and Sc)", "isotope": "17O", "quadrupole_coupling_size_MHz": 0.941, "highest_NQR_line_MHz": 0.282}}}, "structure": {"cell": {"a": 8.56}, "sites": [["Ba", "8c", 0.25, 0.25, 0.25], ["Sc", "4a", 0, 0, 0], ["Pa", "4b", 0.5, 0.5, 0.5], ["O", "24e", 0.2466, 0, 0]], "relaxed_in": "r²SCAN", "starting_structure": "a calculated one from the Materials Project"}, "ground_state": {"method": "r²SCAN", "program": "dft", "energy_above_hull_meV_per_atom": 5, "magnetic_order": "none"}, "notes_on_the_results": {"notes": ["Among the atoms of O, Vzz lies along 3 different directions.", "By Löwdin's projections, O's p orbital along the axis of Vzz holds 1.62 electrons, and the two across it 1.64 each on average. These counts move charge from anions to cations, so they compare only between sites with like neighbours, and to about 0.03 electron. In our tests an imbalance of under 0.2 electron followed the gradient poorly.", "The remaining notes are on the crystal's structure and ground state.", "The crystal lies 5 meV per atom above another structure of this formula, one from our own calculations in space group I4/m."]}, "run_times": {"this_property": ["r²SCAN single point with electric field gradients (10 atoms, 6×6×6 k-mesh): 8 s on 4 vCPUs (Intel Xeon).", "r²SCAN single point (10 atoms, 6×6×6 k-mesh): 10 s on 4 vCPUs (Intel Xeon).", "Together these used 72 vCPU-seconds."]}}